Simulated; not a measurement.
{"formula": "K3AcU2Te6", "space_group": "C2/m", "property": "relaxed structure and formation energy", "method": {"name": "r²SCAN+rVV10", "program": "dft", "known_error": "On compounds of Pa to Cm in our tests, with or without rVV10, it missed over 50 measured formation enthalpies by 0.07 to 0.08 eV per atom and 147 volumes by 2.2% on average."}, "notes": ["A learned potential took the relaxation's first steps, and DFT finished it. No distortion of lower symmetry was looked for, except any that an order of spins or orbitals brings, so the crystal may be unstable against one.", "The values with spin–orbit coupling rest on a further run, with no atom moved and the spins started along c. All the others leave it out. With Pa to Cm we haven't tested the coupling's effect on the formation energy against measurement, and it can differ much between functionals and between programs.", "The hull is built from a list of measured and predicted phases of these elements, in the same method. Most of those were relaxed by a learned potential and then loosely by DFT, which in a few left the potential's cell as it was.", "In our tests the cohesive energies of Th to Cm missed by up to 1 eV per atom.", "A label such as K1 counts that element's sites, in the structure's order.", "The formation energy is relative to bcc K, fcc Ac, α-U and trigonal Te.", "Our list of phases has no other structure of this formula, so none was compared.", "A partly filled 5f shell has several states in r²SCAN, and a calculation can end in one that is up to 0.1 eV per atom above the lowest, with another gap and another ranking of the magnetic orders.", "The moments on uranium are the spins alone, without the orbital moment, which opposes the spin and is usually as large or larger. The real moments on uranium, and their order, may be quite different, or they may vanish.", "Actinium and uranium have no stable isotopes, so this crystal is radioactive.", "Its two gaps alone don't show whether spin–orbit coupling has inverted the bands.", "With spin–orbit coupling a gap in r²SCAN+rVV10 is usually too narrow, unless the bands are inverted, so it needn't be nearer the real one than the gap without.", "r²SCAN+rVV10 can choose the wrong magnetic order, or give one to a crystal that really has none."], "caution": "Some of these results are doubtful; see the notes after them.", "values": {"formation_energy_eV_per_atom": -1.415, "energy_above_hull_meV_per_atom": 5, "cohesive_energy_eV_per_atom": 4.22, "band_gap_eV": 0.43, "gap_is_direct": false, "least_direct_gap_eV": 0.45, "density_g_per_cm3": 5.72, "volume_Å3_per_atom": 38.37, "magnetic_order": "ferromagnetic", "kind_of_order_is_decided_in_this_method": false, "net_moment_μB_per_formula_unit": 6.0, "formation_energy_with_spin_orbit_eV_per_atom": -1.386, "band_gap_with_spin_orbit_eV": 0.25, "dimensions_of_bonding": 3, "is_polar": false, "nearest_neighbours_Å": {"U–Te": 3.2, "Ac–Te": 3.32, "K–Te": 3.46}, "neighbours": {"K1": "6 Te (2 at 3.46 and 4 at 3.55 Å) [KTe₆ octahedron, angles 82 to 98°]", "K2": "6 Te (2 at 3.48, 2 at 3.53 and 2 at 3.56 Å) [KTe₆ octahedron, angles 82 to 99°]", "Ac": "6 Te at 3.32 Å [AcTe₆ octahedron, angles 86 to 94°]", "U": "6 Te (2 at 3.20 and 4 at 3.21 Å) [UTe₆ octahedron]", "Te1": "2 U at 3.21 Å, 1 Ac at 3.32 Å and 3 K (1 at 3.46 and 2 at 3.53 Å)", "Te2": "2 U at 3.20 and 3.21 Å, 1 Ac at 3.32 Å and 3 K (1 at 3.48, 1 at 3.55 and 1 at 3.56 Å)"}, "lowest_mixture_of_other_formulas": [{"formula": "KUTe2", "space_group": "R-3m", "share_of_atoms": 0.667, "formation_energy_eV_per_atom": -1.249, "structure_is_from": "Alexandria"}, {"formula": "KAcTe2", "space_group": "R-3m", "share_of_atoms": 0.333, "formation_energy_eV_per_atom": -1.76, "structure_is_by_analogy": true}], "energy_above_that_mixture_meV_per_atom": 5}, "structure": {"cell": {"a": 8.1, "b": 14.03, "c": 8.544, "beta": 108.45}, "sites": [["K", "2a", 0, 0, 0], ["K", "4g", 0, 0.3364, 0], ["Ac", "2d", 0, 0.5, 0.5], ["U", "4h", 0, 0.1671, 0.5], ["Te", "4i", 0.2291, 0, 0.7207], ["Te", "8j", 0.2463, 0.3279, 0.7217]], "relaxed_in": "r²SCAN+rVV10", "before_relaxation": {"source": "a calculated one from the Alexandria database", "space_group": "C2/m", "cell": {"a": 8.024, "b": 13.902, "c": 8.706, "beta": 107.96}, "sites": [["K", "2a", 0, 0, 0], ["K", "4g", 0, 0.3373, 0], ["Ac", "2d", 0, 0.5, 0.5], ["U", "4h", 0, 0.1673, 0.5], ["Te", "4i", 0.2224, 0, 0.7149], ["Te", "8j", 0.2469, 0.3255, 0.7159]]}}, "notes_on_the_results": {"notes": ["Through its 6 Te, Ac shares edges with 6 U. Through its 6 Te, U shares edges with 3 Ac and 3 U. That count leaves out K.", "The magnetic order is undecided, since the lowest states are too close to rank with confidence.", "The gap depends on the order: in r²SCAN+rVV10 and on the same k-points, another state, with opposed spins and no net moment, has a gap that is 0.10 eV wider.", "The band gap is indirect, from a point near k = (0.65, 0, −0.32) to the zone-boundary point k = (0, 1, 0). Both edges of the gap belong to the majority spin. The least direct gap within one spin lies at the zone-boundary point k = (0, 1, 0). Here k is in the reciprocal axes of the conventional cell.", "In r²SCAN+rVV10, a gap as narrow as this crystal's is often half the real one, or less.", "A run with spin–orbit coupling can settle in several states, so it was started both afresh and from the saved density of a run without the coupling. The start from the density gives the values with the coupling, since it ended 13 meV per uranium atom below the fresh start, which had a gap of 0.20 eV. These starts can't rule out a still lower state. Each run that read the density was on the DFT code, and its time includes a repeat of the run that saved it."]}, "run_times": {"relaxation_and_ground_state": ["The learned potential PET-OMat, first guess at the structure, which DFT may not use (12 atoms): 10 s on 4 vCPUs (AMD EPYC).", "r²SCAN+rVV10 single point, 5 runs (12 atoms): from 53 s (3×3×3 k-mesh, light settings) to 15 min (3×3×3 k-mesh, spin-polarised) on 4 vCPUs (Intel Xeon), summing to 41 min.", "r²SCAN+rVV10 single point, 10 runs (spin-polarised): from 2.4 min (12 atoms, 36 k-points, light settings) to 12 min (24 atoms, 18 k-points, light settings) on 16 vCPUs (Intel Xeon), summing to 57 min.", "r²SCAN+rVV10 relaxation, with its SCF unconverged (12 atoms, 45 k-points, spin-polarised): 3.2 min on 16 vCPUs (Intel Xeon).", "r²SCAN+rVV10 relaxation, 3 runs (spin-polarised): from 5.2 min (12 atoms, 100 k-points, 2 steps) to 30 min (12 atoms, 45 k-points, 9 steps) on 16 vCPUs (Intel Xeon), summing to 54 min.", "r²SCAN+rVV10 single point with band energies, 4 runs (12 atoms, spin-polarised): from 4.0 min (3×3×3 k-mesh, bands at 15 k-points) to 17 min (100 k-points, bands at 120 k-points) on 16 vCPUs (Intel Xeon), summing to 37 min.", "r²SCAN+rVV10+SOC single point with band energies, 4 runs (12 atoms, 3×3×3 k-mesh): from 6.3 min (bands at 15 k-points) to 39 min (with a search for the band edges over many further k-points) on 16 vCPUs (Intel Xeon), summing to 90 min.", "Together these used 67 vCPU-hours."]}}